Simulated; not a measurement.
{"formula": "KHgF2", "space_group": "Pm", "property": "band gap", "method": {"name": "HSE06, without phonons or spin–orbit coupling, but for the values that name the coupling", "program": "dft", "known_error": "In our tests on 150 semiconductors to which it gave 1 to 4 eV, HSE06 missed the measured gap by 0.3 eV on average, and was up to about 1 eV too narrow in ionic ones."}, "notes": ["The change that spin–orbit coupling makes to the gap is from HSE06 made self-consistent with it.", "Coordinates of k are in the reciprocal axes of the conventional cell."], "values": {"band_gap_eV": 3.55, "gap_type": "indirect", "valence_top_at": "zone-boundary point k = (0.5, 0.5, −0.5)", "conduction_bottom_at": "zone-boundary point k = (0.5, 0, 0)", "least_direct_gap_eV": 4.58, "least_direct_gap_at": "zone-boundary point k = (0.5, 0, 0)", "band_gap_with_spin_orbit_eV": 3.56, "least_direct_gap_with_spin_orbit_eV": 4.6}, "structure": {"cell": {"a": 6.757, "b": 3.667, "c": 7.584, "beta": 102.83}, "sites": [["K", "1a", 0, 0, 0], ["K", "1b", 0.4332, 0.5, 0.8454], ["Hg", "1a", -0.0016, 0, 0.5268], ["Hg", "1a", 0.6656, 0, 0.2917], ["F", "1a", 0.3194, 0, 0.6113], ["F", "1a", 0.3893, 0, 0.0954], ["F", "1b", 0.03, 0.5, 0.7593], ["F", "1b", 0.7673, 0.5, 0.0871]], "relaxed_in": "r²SCAN", "starting_structure": "a calculated one from the Alexandria database"}, "ground_state": {"method": "r²SCAN", "program": "dft", "energy_above_hull_meV_per_atom": 63, "band_gap_eV": 2.9, "band_gap_with_spin_orbit_eV": 2.9, "magnetic_order": "none"}, "run_times": {"this_property": ["HSE06 single point with band energies, 2 runs (8 atoms): 12 s (30 k-points, bands at 2 k-points) and 32 s (48 k-points, bands at 4 k-points) on 16 vCPUs (Intel Xeon).", "HSE06+SOC single point with band energies (8 atoms, 30 k-points, bands at 2 k-points): 1.8 min on 16 vCPUs (Intel Xeon).", "Together these used 40 vCPU-minutes."]}}